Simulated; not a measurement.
{"series": "Ions by the loss of OH from M(OH)(dmap), in the gas", "what_changes": "the central atom, M", "about": "These values are gathered from the members' own records, and the series may have further members that aren't given here. A pair of members is compared in the methods that have both. The methods disagree on it if two put it in opposite orders, each by more than any stated margin, and it's otherwise too close to tell if one is within that margin. Signs are counted likewise. A percentage is null where the mean size is within the margin. Agreement between methods doesn't show that they're right.", "quantities": [{"quantity": "the threshold at 0 K of dissociative attachment, with the electron on what is lost, in eV", "methods_and_checks": ["A threshold is the least energy that an electron has to bring for the parts at rest, with no barrier or resonance calculated, and a negative one means that the step gives out energy. Single points in PySCF, in a triple-zeta basis with diffuse functions (quadruple zeta for CCSD(T)), on ωB97X-D3(BJ) structures, with a shared spin–orbit shift and, unless the value is vertical, zero-point energy. A member may never have been made. Each ion has the lowest form that any start reached. Other isomers weren't searched for, and may lie lower. Thresholds of attachment aren't checked against measurements."], "members": [{"member": "e⁻ + Mg(OH)(dmap) → Mg(dmap) + OH⁻", "ωB97M-V": 3.29, "PBE0-D3(BJ)": 3.1, "r²SCAN-D4": 3.11, "B2GP-PLYP-D3(BJ)": 3.18}, {"member": "e⁻ + Ni(OH)(dmap) → Ni(dmap) + OH⁻", "note": "In the reference determinant of B2GP-PLYP-D3(BJ), Ni(dmap) is a mixture of spins (⟨S²⟩ is 1.64, against 0.75 for a pure doublet), which makes B2GP-PLYP-D3(BJ) less sure. In B2GP-PLYP-D3(BJ), Ni(dmap) slid away from the electronic state that it started in.", "ωB97M-V": 2.43, "PBE0-D3(BJ)": 2.56, "r²SCAN-D4": 2.72, "B2GP-PLYP-D3(BJ)": 3.07}, {"member": "e⁻ + Pd(OH)(dmap) → Pd(dmap) + OH⁻", "ωB97M-V": 1.14, "PBE0-D3(BJ)": 1.28, "r²SCAN-D4": 1.48, "B2GP-PLYP-D3(BJ)": 1.22}, {"member": "e⁻ + Pt(OH)(dmap) → Pt(dmap) + OH⁻", "ωB97M-V": 2.24, "PBE0-D3(BJ)": 2.39, "r²SCAN-D4": 2.54, "B2GP-PLYP-D3(BJ)": 2.34}, {"member": "e⁻ + Cu(OH)(dmap) → Cu(dmap) + OH⁻", "ωB97M-V": 1.58, "PBE0-D3(BJ)": 1.8, "r²SCAN-D4": 2.03, "B2GP-PLYP-D3(BJ)": 1.0}, {"member": "e⁻ + Zn(OH)(dmap) → Zn(dmap) + OH⁻", "ωB97M-V": 2.63, "PBE0-D3(BJ)": 2.6, "r²SCAN-D4": 2.58, "B2GP-PLYP-D3(BJ)": 2.59}, {"member": "e⁻ + Ge(OH)(dmap) → Ge(dmap) + OH⁻", "ωB97M-V": 2.72, "PBE0-D3(BJ)": 2.65, "r²SCAN-D4": 2.67, "B2GP-PLYP-D3(BJ)": 2.66}, {"member": "e⁻ + Sn(OH)(dmap) → Sn(dmap) + OH⁻", "ωB97M-V": 2.46, "PBE0-D3(BJ)": 2.4, "r²SCAN-D4": 2.45, "B2GP-PLYP-D3(BJ)": 2.4}], "agreement": {"margin": 0.05, "all methods": {"on_each_member's_sign": {"agree": 8, "disagree": 0}, "on_each_pair's_order": {"agree": 21, "disagree": 4, "too_close_to_tell": 3}}, "PBE0-D3(BJ) against ωB97M-V": {"on_each_member's_sign": {"agree": 8, "disagree": 0}, "on_each_pair's_order": {"agree": 24, "disagree": 0, "too_close_to_tell": 4}, "mean_difference": 0.0362, "mean_absolute_difference_as_percent_of_the_mean_size": 5.4, "mean_absolute_difference_in_changes_between_members_as_percent_of_their_mean_size": 21.5}, "r²SCAN-D4 against ωB97M-V": {"on_each_member's_sign": {"agree": 8, "disagree": 0}, "on_each_pair's_order": {"agree": 23, "disagree": 2, "too_close_to_tell": 3}, "mean_difference": 0.136, "mean_absolute_difference_as_percent_of_the_mean_size": 9.0, "mean_absolute_difference_in_changes_between_members_as_percent_of_their_mean_size": 35.1}, "B2GP-PLYP-D3(BJ) against ωB97M-V": {"on_each_member's_sign": {"agree": 8, "disagree": 0}, "on_each_pair's_order": {"agree": 24, "disagree": 3, "too_close_to_tell": 1}, "mean_difference": -0.00375, "mean_absolute_difference_as_percent_of_the_mean_size": 9.0, "mean_absolute_difference_in_changes_between_members_as_percent_of_their_mean_size": 45.7}}}, {"quantity": "the threshold at 0 K of dissociative ionisation, in eV", "methods_and_checks": ["A threshold is the least energy that an electron has to bring for the parts at rest, with no barrier or resonance calculated, and a negative one means that the step gives out energy. Single points in PySCF, in a triple-zeta basis with diffuse functions (quadruple zeta for CCSD(T)), on ωB97X-D3(BJ) structures, with a shared spin–orbit shift and, unless the value is vertical, zero-point energy. A member may never have been made. Each ion has the lowest form that any start reached. Other isomers weren't searched for, and may lie lower. The check that follows covers only the members that are marked as within it. On 16 measured thresholds of dissociative ionisation (of halomethanes, three hydrides and three carbonyls), ωB97M-V is off by a mean of 0.25 eV (2.1%), which passes the limit of 3% that was set beforehand, as do its trends."], "members": [{"member": "e⁻ + Mg(OH)(dmap) → Mg(dmap)⁺ + OH + 2 e⁻", "ωB97M-V": 10.72, "PBE0-D3(BJ)": 10.61, "r²SCAN-D4": 10.66, "B2GP-PLYP-D3(BJ)": 10.75}, {"member": "e⁻ + Ni(OH)(dmap) → Ni(dmap)⁺ + OH + 2 e⁻", "ωB97M-V": 10.56, "PBE0-D3(BJ)": 10.41, "r²SCAN-D4": 10.5, "B2GP-PLYP-D3(BJ)": 10.62}, {"member": "e⁻ + Pd(OH)(dmap) → Pd(dmap)⁺ + OH + 2 e⁻", "ωB97M-V": 9.68, "PBE0-D3(BJ)": 9.55, "r²SCAN-D4": 9.64, "B2GP-PLYP-D3(BJ)": 9.55}, {"member": "e⁻ + Pt(OH)(dmap) → Pt(dmap)⁺ + OH + 2 e⁻", "ωB97M-V": 10.29, "PBE0-D3(BJ)": 10.23, "r²SCAN-D4": 10.38, "B2GP-PLYP-D3(BJ)": 10.27}, {"member": "e⁻ + Cu(OH)(dmap) → Cu(dmap)⁺ + OH + 2 e⁻", "ωB97M-V": 10.33, "PBE0-D3(BJ)": 10.2, "r²SCAN-D4": 10.29, "B2GP-PLYP-D3(BJ)": 10.36}, {"member": "e⁻ + Ge(OH)(dmap) → Ge(dmap)⁺ + OH + 2 e⁻", "ωB97M-V": 9.6, "PBE0-D3(BJ)": 9.49, "r²SCAN-D4": 9.58, "B2GP-PLYP-D3(BJ)": 9.55}, {"member": "e⁻ + Sn(OH)(dmap) → Sn(dmap)⁺ + OH + 2 e⁻", "ωB97M-V": 9.52, "PBE0-D3(BJ)": 9.37, "r²SCAN-D4": 9.48, "B2GP-PLYP-D3(BJ)": 9.43}], "agreement": {"margin": 0.05, "all methods": {"on_each_member's_sign": {"agree": 7, "disagree": 0}, "on_each_pair's_order": {"agree": 19, "disagree": 1, "too_close_to_tell": 1}}, "PBE0-D3(BJ) against ωB97M-V": {"on_each_member's_sign": {"agree": 7, "disagree": 0}, "on_each_pair's_order": {"agree": 20, "disagree": 0, "too_close_to_tell": 1}, "mean_difference": -0.12, "mean_absolute_difference_as_percent_of_the_mean_size": 1.2, "mean_absolute_difference_in_changes_between_members_as_percent_of_their_mean_size": 6.0}, "r²SCAN-D4 against ωB97M-V": {"on_each_member's_sign": {"agree": 7, "disagree": 0}, "on_each_pair's_order": {"agree": 20, "disagree": 0, "too_close_to_tell": 1}, "mean_difference": -0.0243, "mean_absolute_difference_as_percent_of_the_mean_size": 0.5, "mean_absolute_difference_in_changes_between_members_as_percent_of_their_mean_size": 8.6}, "B2GP-PLYP-D3(BJ) against ωB97M-V": {"on_each_member's_sign": {"agree": 7, "disagree": 0}, "on_each_pair's_order": {"agree": 19, "disagree": 0, "too_close_to_tell": 2}, "mean_difference": -0.0243, "mean_absolute_difference_as_percent_of_the_mean_size": 0.6, "mean_absolute_difference_in_changes_between_members_as_percent_of_their_mean_size": 14.4}}}, {"quantity": "the threshold at 0 K of dissociative attachment, with the electron on what remains, in eV", "methods_and_checks": ["A threshold is the least energy that an electron has to bring for the parts at rest, with no barrier or resonance calculated, and a negative one means that the step gives out energy. Single points in PySCF, in a triple-zeta basis with diffuse functions (quadruple zeta for CCSD(T)), on ωB97X-D3(BJ) structures, with a shared spin–orbit shift and, unless the value is vertical, zero-point energy. A member may never have been made. Each ion has the lowest form that any start reached. Other isomers weren't searched for, and may lie lower. Thresholds of attachment aren't checked against measurements."], "members": [{"member": "e⁻ + Mg(OH)(dmap) → Mg(dmap)⁻ + OH", "ωB97M-V": 4.23, "PBE0-D3(BJ)": 4.03, "r²SCAN-D4": 4.16, "B2GP-PLYP-D3(BJ)": 4.34}, {"member": "e⁻ + Ni(OH)(dmap) → Ni(dmap)⁻ + OH", "note": "The methods disagree on the spin of Ni(dmap)⁻: the singlet is lower in B2GP-PLYP-D3(BJ), by up to 0.66 eV. The relaxed Ni(dmap)⁻ is taken as the triplet in every method. In B2GP-PLYP-D3(BJ), Ni(dmap)⁻ slid away from the electronic state that it started in.", "ωB97M-V": 3.88, "PBE0-D3(BJ)": 3.75, "r²SCAN-D4": 3.84, "B2GP-PLYP-D3(BJ)": 4.28}, {"member": "e⁻ + Pd(OH)(dmap) → Pd(dmap)⁻ (rearranged) + OH", "note": "Pd(dmap)⁻ has 1 stretched or broken Pd–N bond (5.04 Å). So this value isn't comparable with an intact ion's.", "ωB97M-V": 2.08, "PBE0-D3(BJ)": 2.14, "r²SCAN-D4": 2.35, "B2GP-PLYP-D3(BJ)": 2.05}, {"member": "e⁻ + Pt(OH)(dmap) → Pt(dmap)⁻ (rearranged) + OH", "note": "Pt(dmap)⁻ has 1 stretched or broken Pt–N bond (4.73 Å). So this value isn't comparable with an intact ion's.", "ωB97M-V": 2.76, "PBE0-D3(BJ)": 2.73, "r²SCAN-D4": 2.84, "B2GP-PLYP-D3(BJ)": 2.71}, {"member": "e⁻ + Cu(OH)(dmap) → Cu(dmap)⁻ + OH", "ωB97M-V": 2.91, "PBE0-D3(BJ)": 2.86, "r²SCAN-D4": 3.0, "B2GP-PLYP-D3(BJ)": 2.39}, {"member": "e⁻ + Ge(OH)(dmap) → Ge(dmap)⁻ (rearranged) + OH", "note": "Ge(dmap)⁻ has 1 stretched or broken Ge–N bond (4.38 Å). So this value isn't comparable with an intact ion's.", "ωB97M-V": 4.4, "PBE0-D3(BJ)": 4.14, "r²SCAN-D4": 4.12, "B2GP-PLYP-D3(BJ)": 4.46}, {"member": "e⁻ + Sn(OH)(dmap) → Sn(dmap)⁻ (rearranged) + OH", "note": "Sn(dmap)⁻ has 1 stretched or broken Sn–N bond (4.56 Å). So this value isn't comparable with an intact ion's.", "ωB97M-V": 3.89, "PBE0-D3(BJ)": 3.64, "r²SCAN-D4": 3.64, "B2GP-PLYP-D3(BJ)": 3.95}], "agreement": {"margin": 0.05, "all methods": {"on_each_member's_sign": {"agree": 7, "disagree": 0}, "on_each_pair's_order": {"agree": 18, "disagree": 1, "too_close_to_tell": 2}}, "PBE0-D3(BJ) against ωB97M-V": {"on_each_member's_sign": {"agree": 7, "disagree": 0}, "on_each_pair's_order": {"agree": 20, "disagree": 0, "too_close_to_tell": 1}, "mean_difference": -0.123, "mean_absolute_difference_as_percent_of_the_mean_size": 4.1, "mean_absolute_difference_in_changes_between_members_as_percent_of_their_mean_size": 14.2}, "r²SCAN-D4 against ωB97M-V": {"on_each_member's_sign": {"agree": 7, "disagree": 0}, "on_each_pair's_order": {"agree": 19, "disagree": 0, "too_close_to_tell": 2}, "mean_difference": -0.0286, "mean_absolute_difference_as_percent_of_the_mean_size": 4.5, "mean_absolute_difference_in_changes_between_members_as_percent_of_their_mean_size": 22.8}, "B2GP-PLYP-D3(BJ) against ωB97M-V": {"on_each_member's_sign": {"agree": 7, "disagree": 0}, "on_each_pair's_order": {"agree": 19, "disagree": 1, "too_close_to_tell": 1}, "mean_difference": 0.00429, "mean_absolute_difference_as_percent_of_the_mean_size": 5.1, "mean_absolute_difference_in_changes_between_members_as_percent_of_their_mean_size": 29.1}}}]}